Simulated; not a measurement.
{"formula": "ThGeTe", "space_group": "I4/mmm", "property": "optical response and colour of a metal", "method": {"name": "r²SCAN+rVV10", "program": "dft", "known_error": "In our tests on 21 metals, its reflectance near 633 nm missed the measured one by 4 percentage points in the median, but by 19 to 28 in copper, TiN and AuAl₂, and in an earlier test by 38 in VN."}, "notes": ["The spectrum is that of independent particles, without local fields or spin–orbit coupling. The free electrons' damping isn't calculated, but taken as 0.1 eV. The transitions between bands are smeared by 0.1 eV, and their lifetimes, which would smooth peaks and dips, are left out.", "A reflectance is a flat surface's at normal incidence, and the colour is that of its mirror reflection in daylight. They and ε are means over polarisations. The film is free-standing and has that mean ε, and the sunlight is AM1.5G. The sphere is far smaller than the wavelength, and a value for a range is a mean over photon energy. The dip is the lowest clear local minimum from 390 to 750 nm, and its place is only rough.", "The lowest plasmon is taken as the first energy at which ε₁ rises through zero with an ε₂ under 2, or under 5 if that zero is sharp. The strongest peak of energy loss can lie far higher.", "The remaining notes are on the crystal's structure and ground state.", "A real form can lie above another if it is made at high pressure or temperature. DFT can also misrank two forms, as r²SCAN puts rutile above anatase, and hcp Co above bcc."], "caution": "The crystal's structure or ground state is in some doubt; see the notes after the results.", "structure": {"cell": {"a": 4.217, "c": 18.27}, "sites": [["Th", "4e", 0, 0, 0.1227], ["Ge", "4c", 0, 0.5, 0], ["Te", "4e", 0, 0, 0.3111]], "relaxed_in": "r²SCAN+rVV10", "starting_structure": "a calculated one from the Materials Project"}, "values": {"unscreened_plasma_energy_of_free_electrons_eV": 3.37, "least_unscreened_plasma_energy_over_polarisations_eV": 1.68, "polarisation_of_plasmon_and_onset": "across c", "lowest_plasmon_eV": 1.22, "interband_onset_eV": null, "width_of_clear_window_above_plasmon_eV": 0.0, "reflectance_percent": {"450 nm": 48, "550 nm": 40, "633 nm": 33, "650 nm": 33}, "permittivity_at_633_nm": {"ε1": 11, "ε2": 7.4}, "dip_in_reflectance": {"wavelength_nm": 660, "reflectance_percent": 32}, "interband_ε2": {"0.5 eV": 13, "0.75 eV": 2.9, "1 eV": 2.5, "1.25 eV": 3.6, "1.5 eV": 9.4, "2 eV": 7.3, "3 eV": 18, "5 eV": 10}, "colour_CIELAB": {"L*": 69, "a*": -2, "b*": -9, "C*": 9}, "sunlight_absorbed_by_an_opaque_piece_percent": 55, "daylight_through_a_10_nm_film_percent": 35, "width_of_hyperbolic_range_eV": 0.64, "absorption_of_a_small_sphere_in_water_um2_per_um3": {"400 to 700 nm": 8.3, "700 to 1350 nm": 9.0}, "mean_interband_ε2_from_800_to_2500_nm": 4.8}, "ground_state": {"method": "r²SCAN+rVV10", "program": "dft", "energy_above_hull_meV_per_atom": 9, "magnetic_order": "none"}, "notes_on_the_results": {"notes": ["The free electrons' plasma energy is 3.37 eV (4.0 across c and 1.7 along c). The plasmon is given for light polarised across c, where the crystal conducts best. With the transitions between bands, the lowest plasmon lies at 1.22 eV, where that polarisation's ε₁ rises through zero and ε₂, with the free electrons' part, is 3.9. With such a loss a zero counts only if its width is under a fifth of its energy, and this one's width is 0.17 eV, which depends on the assumed damping. By axis, the lowest plasmons are: 1.22 eV across c and none under 8 eV (a zero at 0.42 eV is too damped) along c.", "Up to 8 eV, the mean ε₂ of the transitions between bands has local peaks of 9.7 at 1.6 eV and 20 at 2.9 eV. For light polarised across c, the ε₂ of the transitions between bands is already over 1 at 0.3 eV, the lowest energy that is looked at, so no onset is given. It is over 1 at the plasmon, so no clear window, in which it would stay under 1, opens there.", "At 633 nm, by axis, ε is 7.6 + 5.7i across c and 18 + 11i along c. Depending on the polarisation, it reflects 28% across c and 43% along c, a contrast of 14 points by the unrounded values.", "Between 0.5 and 5 eV, a small sphere of it in water absorbs with its most prominent peak at 1.16 eV, where its cross-section for each volume is 23 μm² per μm³ and ε is −3.1 + 3.6i for the polarisation that absorbs most. By 5 eV that cross-section has risen further, to 49. The sphere's plasmon needs ε₁ near −3.5 and a small ε₂.", "From 0.50 eV to 1.14 eV the crystal is hyperbolic: ε₁ is negative for one polarisation and positive for another, and in both larger in size than ε₂. The loss matters least at 0.76 eV, where ε is −34 + 7.0i across c and 13 + 2.0i along c. Its lower end is set by the positive ε₁, and just beyond it ε is 4.3 + 4.5i along c. Its upper end is set by the negative ε₁, and just beyond it ε is −3.6 + 3.6i across c.", "The remaining notes are on the crystal's structure and ground state.", "The crystal lies 9 meV per atom above another structure of this formula, one from our own calculations in space group Imm2."]}, "run_times": {"this_property": ["r²SCAN+rVV10 single point with independent-particle optics (6 atoms, 400 k-points, 69 empty bands): 21 min on 4 vCPUs (AMD EPYC)."]}}